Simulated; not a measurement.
{"formula": "SrLaON", "space_group": "P4/mmm", "property": "band gap", "method": {"name": "HSE06, without phonons or spin–orbit coupling, but for the values that name the coupling", "program": "dft", "known_error": "In our tests on 150 semiconductors to which it gave 1 to 4 eV, HSE06 missed the measured gap by 0.3 eV on average, and was up to about 1 eV too narrow in ionic ones."}, "notes": ["The change that spin–orbit coupling makes to the gap is from HSE06 made self-consistent with it.", "In our tests on 16 gaps under 4 eV, HSE06 with the coupling was 0.2 eV narrower than measured on average, and it can be 1 eV narrower in an ionic crystal."], "structure": {"cell": {"a": 3.692, "c": 5.273}, "sites": [["Sr", "1a", 0, 0, 0], ["La", "1d", 0.5, 0.5, 0.5], ["O", "1c", 0.5, 0.5, 0], ["N", "1b", 0, 0, 0.5]], "relaxed_in": "r²SCAN", "starting_structure": "a calculated one from the Open Quantum Materials Database"}, "values": {"band_gap_eV": 1.16, "gap_type": "indirect", "valence_top_at": "M", "conduction_bottom_at": "Γ", "least_direct_gap_eV": 1.36, "least_direct_gap_at": "M", "band_gap_with_spin_orbit_eV": 1.02, "least_direct_gap_with_spin_orbit_eV": 1.2}, "ground_state": {"method": "r²SCAN", "program": "dft", "energy_above_hull_meV_per_atom": 41, "band_gap_eV": 0.57, "magnetic_order": "none"}, "run_times": {"this_property": ["HSE06 single point with band energies (4 atoms, 216 k-points, bands at 2 k-points): 9 s on 16 vCPUs (AMD EPYC).", "r²SCAN+SOC single point with band energies (4 atoms, 150 k-points, with a search for the band edges over many further k-points): 10 s on 4 vCPUs (AMD EPYC).", "HSE06+SOC single point (4 atoms, 216 k-points): 27 s on 16 vCPUs (AMD EPYC).", "Together these used 10 vCPU-minutes."]}}